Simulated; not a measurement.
{"formula": "CuInAl4S8", "space_group": "R3m", "property": "Bader charges", "method": {"name": "r²SCAN, with Bader's analysis of the density", "program": "our DFT code", "known_error": "In our tests on over 100 crystals, our DFT code's and VASP's mean charges of an element differed by 0.01 e in the median, and by about 0.3 e at most, in perchlorates, where our DFT code's match a calculation with all the electrons."}, "notes": ["Sites are numbered by element in the order of the structure's list, and are given only where an element's atoms differ by 0.05 e or more.", "A Bader charge is not an oxidation state: in a salt it's usually smaller, and in an alloy it also counts how the atoms share the space.", "Our own script averages the atoms' charges, and gives any maximum of the density on a bond between two like atoms of a non-metal or metalloid to those atoms.", "The remaining notes are on the crystal's structure and ground state.", "r²SCAN puts Cu's and Ag's filled d levels too high, so such a compound's gap is typically 0.6 to 1.1 eV too narrow, and can close."], "values": {"mean_charges_e": {"Cu": 0.56, "In": 1.46, "Al": 2.35, "S": -1.43}, "charges_of_unlike_sites_e": {"S1": -1.5, "S2": -1.55, "S3": -1.45, "S4": -1.34}, "mean_basin_volumes_Å3": {"Cu": 14.2, "In": 14.0, "Al": 5.0, "S": 26.3}}, "structure": {"cell": {"a": 7.128, "c": 17.661}, "sites": [["Cu", "3a", 0, 0, 0], ["In", "3a", 0, 0, 0.3699], ["Al", "3a", 0, 0, 0.7504], ["Al", "9b", 0.1571, 0.8429, 0.21], ["S", "3a", 0, 0, 0.1311], ["S", "3a", 0, 0, 0.6179], ["S", "9b", 0.1605, 0.8395, 0.4658], ["S", "9b", 0.1705, 0.8295, 0.9499]], "relaxed_in": "r²SCAN", "starting_structure": "a calculated one from the Materials Project"}, "ground_state": {"method": "r²SCAN", "program": "our DFT code", "energy_above_hull_meV_per_atom": 29, "magnetic_order": "none"}, "run_times": {"this_property": ["Our DFT code, r²SCAN single point with Bader charges (14 atoms, 196 k-points): 31 s on 4 vCPUs (AMD EPYC)."]}}